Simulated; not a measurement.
{"formula": "ScAl3", "space_group": "Pm-3m", "property": "dilute substitutional solute", "of": {"solute": "Ir"}, "method": {"name": "r²SCAN supercell, relaxed in a fixed cell and corrected for its strain", "program": "dft", "known_error": "In pure non-magnetic metals, plain r²SCAN missed 22 measured heats of solution by 0.13 eV on average and up to 0.5, 32 changes of volume by 0.6 Å³ and up to 3.8, with transition metals' the worst, and 18 bindings with a vacancy by 0.07 eV and up to 0.2, and all three heats at saturation were 0.3 to 0.7 eV too high; no compound was checked."}, "notes": ["One atom of Ir took the place of one of Al or Sc in a supercell of 48 atoms that repeats every 10.0 Å, and the atoms were relaxed in the fixed cell. Each of two unlike sites was calculated.", "No site between the atoms was calculated. Each relaxation kept its starting symmetry, so a lower form with less would have been missed. Zero-point motion and the entropy of vibrations are left out."], "caution": "The crystal's structure or ground state is in some doubt; see the notes after the results.", "structure": {"cell": {"a": 4.086}, "sites": [["Sc", "1a", 0, 0, 0], ["Al", "3c", 0, 0.5, 0.5]], "relaxed_in": "r²SCAN", "starting_structure": "a calculated one from the Materials Project"}, "values": {"replaces": "Al", "heat_of_solution_from_its_element_eV": -1.72, "chemical_potential_of_the_replaced_atom_for_that_heat_from_its_element_eV": -0.33, "heat_of_solution_at_saturation_eV": 0.85, "change_of_volume_Å3_per_solute_atom": -3.7, "strongest_binding_with_a_neighbouring_vacancy_that_is_not_rare_at_that_chemical_potential_eV": -0.4, "that_vacancy_is_of": "Al"}, "ground_state": {"method": "r²SCAN", "program": "dft", "energy_above_hull_meV_per_atom": 0, "magnetic_order": "none"}, "notes_on_the_results": {"notes": ["Its heat of solution on Al is −1.72 eV, counted from fcc Ir (space group Fm-3m), so dissolving it gives off heat. That is for the growth of the host that favours the solute most, with a chemical potential, counted from the element at 0 K, of −0.33 eV for Al, in equilibrium with solid ScAl₂ from the Materials Project. It would be −0.40 eV on Sc, in the growth that favours each. So those differences aren't site preferences. In a growth in which the host is poorest in Al, the Ir prefers the site of Al to that of Sc by 2.32 eV. In a growth in which the host is poorest in Sc, the Ir prefers the site of Al to that of Sc by 0.99 eV. At saturation the heat on Al is 0.85 eV, with chemical potentials, counted from the elements at 0 K, of −2.57 eV for Ir and −0.33 eV for Al, in equilibrium with solid ScAl₂ from the Materials Project and solid Sc₂Ir₃Al₉ (structure by analogy). That heat depends on how stable solid Sc₂Ir₃Al₉ really is, for which only a predicted structure was used. The higher that is, the less dissolves.", "Relaxing moves the nearest atoms: 4 Sc by 0.06 Å outwards on average; 8 Al by 0.13 Å inwards on average. By the cell's stress and the host's bulk modulus, each atom of Ir would shrink the crystal by 3.7 Å³, or 22% of a mean atom's volume. The Ir has next to no moment.", "Its binding energy with a vacancy of Al at 2.89 Å is −0.40 eV, so they repel. There the Ir, which is on Al, moves 0.12 Å away from the empty site. With other neighbours it is 0.05 eV for Sc at 2.89 Å. Each is counted from the solute and the vacancy in cells of their own, with every cell corrected for its strain. A lone vacancy takes 1.19 eV on Al and 1.53 eV on Sc, in the growth for which the heat of solution is given. A kind that takes over 0.3 eV more than the cheapest is rare, and its binding doesn't count.", "The remaining notes are on the crystal's structure and ground state.", "Learned potentials relaxed some other structures of this formula and put them higher, and DFT didn't calculate them, so one may still be lower."]}, "run_times": {"this_property": ["Choice of a supercell: 2 s on 16 vCPUs (Intel Xeon).", "r²SCAN single point, 3 runs (4 atoms, 2,304 k-points): 13 to 18 s each on 4 vCPUs (AMD EPYC), summing to 48 s.", "r²SCAN single point, 14 runs: from 24 s (48 atoms, 3×3×3 k-mesh, spin-polarised) to 2.4 min (47 atoms, 192 k-points) on 16 vCPUs, summing to 15 min.", "r²SCAN relaxation in a fixed cell, 12 runs (3×3×3 k-mesh): from 14 s (48 atoms, 3 steps) to 44 s (47 atoms, 5 steps) on 16 vCPUs (AMD EPYC), summing to 5.1 min.", "Together these used 5.3 vCPU-hours.", "Its runs, timed or not, include those on the perfect crystal, but not any shared ones behind its elements' energies and its competing phases."]}}